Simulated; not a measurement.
{"material": "amorphous C₃₁N₂₇Si₂₃H₁₉ at 2.807 g/cm³", "family": "covalent amorphous films", "design": {"base": "Si", "second": "N", "second_percent": 27, "third": "H", "third_percent": 19, "fourth": "C", "fourth_percent": 31, "packing": 98}, "nominal_atomic_percent": {"C": 31.0, "H": 19.0, "N": 27.0, "Si": 23.0}, "method": "One cell of this glass, which learned potentials quenched from the melt and DFT then relaxed. One cell's values scatter about the glass's. Springs hindered gas molecules from forming while it was hot, and where there is Si they also hinder any O from bonding to C or H. The density is an input. So fast a quench leaves far more dangling bonds than a real film has, and the composition may really crystallise or unmix. VASP then calculated the cells in r²SCAN+rVV10 at one k-point, without spin. A cell counts as relaxed if no force is over 0.15 eV/Å. A learned potential proposes how the ions follow a strain or a field, and directions in which it slides are pinned. That can leave one cell's modulus a fifth too high. The moduli are Voigt's averages, an upper bound. Neighbours are counted within 0.4 Å of the sum of their covalent radii but not across four-membered rings, and their means are over the atoms other than hydrogen. The mean bond length averages each kind of bond's median, and leaves out bonds to hydrogen. The formation energy is from the elements' crystals and molecules, whose runs had their own cutoff and k-meshes, with no correction. The electrons' responses are plain r²SCAN's. The spectrum is of independent electrons on a finer mesh, with the empty bands raised by HSE06's shift. The index is at 633 nm, from ε∞ in a finite field, with that spectrum's dispersion. A defect's absorption can pull a cell's index below √ε∞.", "check_against_measurements": {"summary": "Against measurements on deposited films, at their measured densities, this method's mean error, and its root-mean-square error in a change, were: Young's modulus 15% high and 31% (9 cases, and 4 with no value); index 31% high and 76% (10 cases, and 7 with no value); dielectric constant κ 4% low and 23% (13 cases, and 1 with no value). Over amorphous materials of all sorts, they were 1% high and 2% for 50 bond lengths, and 1% high and 13% for 53 coordination numbers. The index did no better than predicting no change. No formation energy or thermal conductivity was compared.", "properties": {"Young's modulus": {"bar": "missed, with an error in a change of 31%, against a bar of 22% and 143% for predicting no change", "least_change_taken_as_resolved": "37%"}, "dielectric constant κ": {"bar": "missed, with an error in a change of 23%, against a bar of 15% and 40% for predicting no change", "least_change_taken_as_resolved": "27%"}, "mean bond length": {"bar": "missed, with an error in a change of 2.7% among films, against a bar of 2% and 22% for predicting no change", "least_change_taken_as_resolved": "4%"}, "mean coordination number": {"bar": "missed, with an error in a change of 13% (15% among films), against a bar of 10% and 69% for predicting no change", "least_change_taken_as_resolved": "17%"}}, "failed": {"refractive index": "an error in a change of 76%, against a bar of 3.5% and 18% for predicting no change"}}, "atoms_in_the_cell": {"C": 36, "H": 22, "N": 32, "Si": 27}, "density_g_per_cm3": 2.807, "youngs_modulus_gpa": 258.97, "mean_coordination": 3.474, "mean_bond_length_angstrom": 1.676, "formation_energy_ev_per_atom": -0.344, "pressure_gpa": 7.496, "bulk_modulus_gpa": 192.298, "shear_modulus_gpa": 101.513, "hse06_gap_between_levels_at_gamma_ev": 0.655, "failures": ["It gave no response to a field. Its gap in r²SCAN is under 0.25 eV, which is too narrow for a finite field."], "structure_from_the_learned_potential": {"cubic_cell_side_angstrom": 9.942, "positions_angstrom": {"C": [[7.486, 4.074, 1.963], [3.989, 7.232, 0.404], [2.097, 0.898, 7.12], [7.812, 8.704, 1.784], [9.509, 6.429, 9.187], [8.376, 9.462, 2.965], [7.691, 7.404, 7.917], [8.774, 8.099, 0.797], [0.621, 4.537, 7.525], [9.091, 7.687, 8.428], [5.43, 0.796, 4.264], [9.294, 6.688, 0.757], [9.244, 3.377, 9.935], [1.5, 4.236, 6.343], [7.089, 1.667, 2.52], [5.062, 4.994, 9.131], [8.889, 2.293, 0.88], [1.761, 9.405, 7.448], [8.485, 5.36, 8.632], [5.909, 1.723, 3.169], [2.115, 7.338, 2.071], [5.936, 4.025, 8.345], [3.398, 6.814, 1.542], [7.507, 2.632, 1.449], [6.984, 3.502, 9.224], [2.823, 3.316, 8.361], [8.209, 0.873, 2.98], [5.475, 7.086, 0.17], [7.241, 6.273, 8.548], [8.825, 8.663, 9.519], [8.258, 4.06, 9.291], [6.602, 2.489, 0.24], [9.192, 4.942, 7.366], [0.937, 1.917, 7.387], [1.52, 3.299, 7.542], [5.977, 6.172, 9.261]], "H": [[6.668, 1.453, 9.802], [6.702, 4.097, 2.715], [9.771, 8.017, 7.656], [8.479, 6.041, 1.083], [0.71, 0.35, 0.09], [1.062, 9.404, 8.288], [0.497, 0.021, 1.688], [8.399, 9.624, 9.284], [3.509, 3.916, 7.774], [0.937, 3.855, 5.498], [0.318, 3.707, 9.902], [6.412, 4.741, 7.637], [6.287, 0.319, 4.732], [4.241, 5.358, 8.498], [7.396, 9.524, 1.186], [8.833, 1.318, 0.387], [1.857, 8.239, 1.495], [5.177, 2.435, 2.792], [1.223, 8.957, 6.611], [7.152, 4.75, 1.185], [5.556, 2.623, 0.5], [9.686, 2.189, 1.61]], "N": [[1.129, 2.249, 3.698], [3.711, 8.294, 4.272], [7.198, 9.853, 6.749], [9.286, 0.829, 5.26], [5.81, 6.405, 2.673], [8.757, 3.461, 4.237], [9.008, 8.037, 5.551], [6.366, 7.553, 5.16], [2.335, 6.67, 7.644], [8.712, 5.284, 6.14], [4.007, 5.969, 5.635], [6.313, 4.795, 4.766], [8.506, 6.154, 3.695], [2.341, 2.924, 1.367], [0.676, 4.752, 2.636], [3.616, 1.024, 9.936], [5.04, 9.153, 1.831], [1.786, 5.276, 0.19], [3.639, 4.39, 3.314], [4.878, 1.288, 7.302], [4.507, 4.502, 0.5], [3.098, 0.728, 2.881], [4.543, 3.185, 5.792], [4.593, 8.462, 7.006], [2.678, 1.013, 5.71], [1.17, 0.285, 0.984], [5.976, 9.638, 9.265], [3.459, 8.328, 9.614], [1.127, 9.237, 4.051], [1.309, 6.6, 4.924], [9.643, 1.682, 7.598], [7.295, 2.639, 6.397]], "Si": [[7.486, 8.205, 6.312], [4.599, 9.56, 0.212], [8.328, 1.219, 6.608], [9.5, 6.475, 5.08], [4.353, 9.588, 3.281], [6.149, 7.837, 1.691], [5.705, 2.829, 7.024], [2.078, 7.808, 3.869], [2.523, 1.232, 1.319], [5.733, 9.674, 7.666], [1.953, 3.592, 2.881], [3.402, 1.578, 8.336], [6.796, 6.289, 4.049], [4.588, 4.559, 4.809], [0.957, 6.034, 1.502], [2.361, 5.865, 6.1], [1.951, 0.802, 4.154], [9.426, 9.256, 4.458], [4.676, 7.581, 5.516], [8.932, 4.622, 2.992], [4.286, 1.517, 5.567], [1.227, 5.864, 8.674], [2.889, 3.977, 0.158], [7.69, 3.991, 5.412], [9.384, 1.949, 3.989], [4.432, 5.425, 2.056], [3.108, 8.202, 7.944]]}}, "structure_relaxed_by_dft": {"cubic_cell_side_angstrom": 9.942, "positions_angstrom": {"C": [[7.455, 4.074, 1.954], [3.998, 7.208, 0.418], [2.088, 0.889, 7.145], [7.819, 8.721, 1.76], [9.517, 6.424, 9.195], [8.373, 9.474, 2.946], [7.688, 7.384, 7.926], [8.774, 8.104, 0.777], [0.609, 4.553, 7.512], [9.109, 7.673, 8.418], [5.405, 0.802, 4.266], [9.276, 6.69, 0.756], [9.307, 3.437, 0.115], [1.499, 4.217, 6.326], [7.057, 1.664, 2.515], [5.089, 4.958, 9.121], [8.901, 2.285, 0.921], [1.762, 9.393, 7.468], [8.522, 5.354, 8.643], [5.88, 1.742, 3.178], [2.116, 7.338, 2.071], [5.992, 4.006, 8.334], [3.399, 6.799, 1.547], [7.501, 2.625, 1.455], [7.068, 3.481, 9.189], [2.799, 3.316, 8.359], [8.153, 0.871, 2.993], [5.484, 7.066, 0.138], [7.274, 6.247, 8.571], [8.839, 8.665, 9.494], [8.34, 4.047, 9.325], [6.625, 2.491, 0.233], [9.159, 4.927, 7.356], [0.912, 1.909, 7.409], [1.505, 3.303, 7.534], [5.992, 6.14, 9.246]], "H": [[6.675, 1.459, 9.785], [6.674, 4.09, 2.712], [9.805, 7.982, 7.648], [8.444, 6.056, 1.075], [0.732, 0.326, 0.072], [1.067, 9.381, 8.316], [0.48, 0.037, 1.671], [8.42, 9.636, 9.265], [3.509, 3.905, 7.788], [0.934, 3.84, 5.477], [0.332, 3.863, 0.244], [6.444, 4.722, 7.603], [6.248, 0.317, 4.758], [4.272, 5.316, 8.478], [7.382, 9.53, 1.154], [8.846, 1.332, 0.377], [1.85, 8.251, 1.51], [5.162, 2.482, 2.83], [1.215, 8.939, 6.634], [7.139, 4.758, 1.176], [5.575, 2.652, 0.476], [9.658, 2.137, 1.692]], "N": [[1.108, 2.242, 3.689], [3.707, 8.295, 4.275], [7.189, 9.845, 6.734], [9.294, 0.833, 5.247], [5.812, 6.405, 2.644], [8.756, 3.477, 4.209], [8.997, 8.039, 5.55], [6.36, 7.564, 5.135], [2.362, 6.657, 7.643], [8.698, 5.289, 6.107], [4.007, 5.977, 5.627], [6.308, 4.802, 4.744], [8.505, 6.168, 3.673], [2.339, 2.933, 1.377], [0.68, 4.76, 2.649], [3.612, 1.033, 0.004], [5.046, 9.158, 1.836], [1.804, 5.292, 0.2], [3.636, 4.38, 3.316], [4.869, 1.295, 7.288], [4.521, 4.469, 0.488], [3.08, 0.731, 2.894], [4.523, 3.2, 5.796], [4.595, 8.467, 7.008], [2.651, 1.024, 5.73], [1.174, 0.286, 0.979], [5.98, 9.701, 9.261], [3.508, 8.32, 9.624], [1.126, 9.226, 4.067], [1.303, 6.609, 4.93], [9.627, 1.644, 7.593], [7.282, 2.615, 6.336]], "Si": [[7.474, 8.193, 6.313], [4.619, 9.588, 0.22], [8.321, 1.211, 6.591], [9.489, 6.472, 5.073], [4.343, 9.592, 3.287], [6.15, 7.841, 1.657], [5.716, 2.834, 7.005], [2.077, 7.804, 3.865], [2.516, 1.245, 1.332], [5.732, 9.69, 7.665], [1.944, 3.596, 2.891], [3.405, 1.585, 8.345], [6.798, 6.298, 4.025], [4.59, 4.566, 4.806], [0.948, 6.04, 1.506], [2.355, 5.855, 6.098], [1.924, 0.801, 4.17], [9.418, 9.254, 4.45], [4.675, 7.585, 5.517], [8.922, 4.633, 2.952], [4.264, 1.525, 5.567], [1.238, 5.854, 8.67], [2.884, 3.972, 0.154], [7.689, 3.998, 5.391], [9.356, 1.956, 3.979], [4.442, 5.401, 2.042], [3.12, 8.189, 7.953]]}}, "run_times": ["melt and quenches on learned NEPs in LAMMPS, and an anneal on PET-MAD-S 1.6, 6 runs (113 to 118 atoms): 5,267 to 6,281 s each on 4 vCPUs (AMD EPYC).", "r²SCAN+rVV10 relaxation in VASP, 6 runs (113 to 118 atoms): 431 to 912 s each on 16 vCPUs (AMD EPYC, Intel Xeon).", "r²SCAN response to a field in VASP (117 atoms): 1,025 s on 16 vCPUs (AMD EPYC).", "r²SCAN+rVV10 force constants in VASP (117 atoms): 779 s on 16 vCPUs (AMD EPYC).", "r²SCAN+rVV10 elastic constants in VASP, 5 runs (113 to 117 atoms): 603 to 1,511 s each on 16 vCPUs (AMD EPYC).", "HSE06 levels in VASP, 4 runs (113 to 118 atoms): 116 to 472 s each on 16 vCPUs (AMD EPYC).", "r²SCAN optical spectrum in VASP, 4 runs (113 to 118 atoms): 390 to 749 s each on 16 vCPUs (AMD EPYC, Intel Xeon).", "r²SCAN response to a field in VASP, with no result, 3 runs: 62 to 2,188 s each on 16 vCPUs (AMD EPYC, Intel Xeon).", "r²SCAN+rVV10 elastic constants in VASP, with no result: 483 s on 16 vCPUs (AMD EPYC)."]}